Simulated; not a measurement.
{"formula": "SrMg2Zn2Ge2", "space_group": "R-3m", "property": "plasma frequency and Fermi velocity", "method": {"name": "r²SCAN", "program": "The DFT code and BoltzTraP2 26.3.1", "known_error": "In our tests on 28 metals, its plasma frequencies missed the measured ones by 13% in the median and were mostly too high, most of all in the magnets Fe and FeSn, at 1.7 and 2.6 times the measured."}, "notes": ["BoltzTraP2 interpolated the bands from 169 irreducible k-points. The sums over the Fermi surface are at 300 K, without spin–orbit coupling. The plasma frequency is Drude's, unscreened. All electrons are taken to have one mean free path λ, which isn't calculated. Correlations that make electrons heavier are left out."], "values": {"plasma_frequency_eV": 3.57, "rms_fermi_velocity_1e5_m_per_s": 7.27, "resistivity_times_mean_free_path_1e-16_ohm_m2": 30.4, "lowest_plasma_frequency_eV": 2.68, "highest_plasma_frequency_eV": 3.94, "resistivity_times_mean_free_path_along_best_axis_1e-16_ohm_m2": 26.2, "resistivity_times_mean_free_path_along_worst_axis_1e-16_ohm_m2": 44.9}, "structure": {"cell": {"a": 4.456, "c": 25.21}, "sites": [["Sr", "3a", 0, 0, 0], ["Mg", "6c", 0, 0, 0.1396], ["Zn", "6c", 0, 0, 0.4456], ["Ge", "6c", 0, 0, 0.252]], "relaxed_in": "r²SCAN", "starting_structure": "a calculated one from the Alexandria database"}, "ground_state": {"method": "r²SCAN", "program": "dft", "energy_above_hull_meV_per_atom": 132, "magnetic_order": "none"}, "notes_on_the_results": {"notes": ["The plasma frequency is 3.94 eV in the ab plane and 2.68 along c, with a root mean square of 3.57. On their own k-mesh, these sums have 0.19 states per eV and atom at the Fermi level.", "The resistivity times λ is 26.2 × 10⁻¹⁶ Ω m² in the ab plane and 44.9 along c, with a harmonic mean of 30.4."]}, "run_times": {"this_property": ["r²SCAN single point with band energies, 2 runs (7 atoms, 392 k-points): 13 s (bands at 66 k-points) and 23 s (bands at 169 k-points) on 4 vCPUs (Intel Xeon).", "r²SCAN single point with band energies (7 atoms, 392 k-points, bands at 320 k-points): 14 s on 16 vCPUs (Intel Xeon).", "BoltzTraP2, band interpolation and Boltzmann transport, 2 runs (7 atoms, 3 bands): 7 s (66 irreducible k-points) and 8 s (169 irreducible k-points) on 4 vCPUs (AMD EPYC).", "Together these used 7.1 vCPU-minutes."]}}